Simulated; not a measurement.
{"formula": "RbYGeS3", "space_group": "P2_1/m", "property": "orbital make-up of the electronic states", "method": {"name": "r²SCAN+rVV10, with Löwdin's projections of the states", "program": "our DFT code", "known_error": "In our tests on 61 crystals, our DFT code and VASP agreed within 0.05 eV on a centre and 1 point on a share nine times in ten, but another choice of orbitals often changes a share by 10 to 60% of itself, and typically moves a centre by 0.1 eV, or by 0.3 for an early metal's d and 0.7 for a metal's p."}, "notes": ["Our DFT code projects the states on free atoms' orbitals, made orthogonal by Löwdin's method, and our own script averages over energy, so counts and shares are approximate.", "A shell's centre is the mean energy of the middle 80% of its filled states, over all its element's atoms, and its marks are the means around their 10% and 90% points. Its count includes its share of the bonds, so a formally empty shell has one too.", "Energies are from the valence-band top, and states are counted down to −17 eV. A shell may have gaps between its marks, so its centre is a mean and needn't be a level. Weight in a distant band can pull a mark far out, and the centre too.", "The shares of the highest filled and the lowest empty state are means over any states that are degenerate with them. Those within 0.3 eV can differ, since a flatter band nearby can outweigh that state.", "The rest of the states lies in shells that aren't named, such as most elements' outer s, or in no orbital, as between the atoms. Most metals' empty p shells aren't projected on, so their neighbours' counts and shares take in part of that weight.", "The d shell of Y is wide enough to take in part of the neighbours' states, so its weight in the filled states can be too high.", "These states are calculated without spin–orbit coupling, which would split Rb 4p.", "The remaining notes are on the crystal's structure and ground state.", "The gap in r²SCAN+rVV10 is typically 20 to 30% too narrow, by our tests."], "values": {"filled_shells": {"Rb 4p": {"electrons_per_atom": 6.0, "centre_eV": -10.97, "lower_mark_eV": -11.3, "upper_mark_eV": -10.8}, "Y 4d": {"electrons_per_atom": 1.8, "centre_eV": null, "lower_mark_eV": null, "upper_mark_eV": -1.7}, "Ge 4s": {"electrons_per_atom": 1.6, "centre_eV": -7.2, "lower_mark_eV": -13.1, "upper_mark_eV": -0.8}, "Ge 4p": {"electrons_per_atom": 2.1, "centre_eV": null, "lower_mark_eV": null, "upper_mark_eV": -1.2}, "S 3p": {"electrons_per_atom": 4.8, "centre_eV": -2.46, "lower_mark_eV": -4.3, "upper_mark_eV": -1.2}}, "shares_within_0.3_eV_of_the_valence_band_top_percent": {"S 3p": 54, "Ge 4s": 26, "Ge 4p": 11, "Y 4d": 4, "the rest": 5}, "shares_within_0.3_eV_of_the_conduction_band_bottom_percent": {"Ge 4p": 51, "S 3p": 17, "Ge 4s": 13, "Y 4d": 2, "the rest": 16}, "shares_of_the_highest_filled_state_percent": {"S 3p": 57, "Ge 4s": 26, "Ge 4p": 10, "Y 4d": 3, "the rest": 4}, "shares_of_the_lowest_empty_state_percent": {"Ge 4p": 51, "S 3p": 13, "Ge 4s": 12, "Y 4d": 2, "the rest": 22}}, "structure": {"cell": {"a": 8.408, "b": 3.882, "c": 10.787, "beta": 109.69}, "sites": [["Rb", "2e", 0.238, 0.25, 0.2803], ["Y", "2e", 0.638, 0.25, 0.1544], ["Ge", "2e", 0.1314, 0.25, 0.5605], ["S", "2e", 0.1137, 0.25, 0.7695], ["S", "2e", 0.5992, 0.25, 0.8959], ["S", "2e", 0.6723, 0.25, 0.4184]], "relaxed_in": "r²SCAN+rVV10", "starting_structure": "a calculated one from the Open Quantum Materials Database"}, "ground_state": {"method": "r²SCAN+rVV10", "program": "our DFT code", "energy_above_hull_meV_per_atom": 48, "magnetic_order": "none"}, "notes_on_the_results": {"notes": ["Part of Y 4d lies far down, among the s bands, which pull its lower mark down to −12.2 eV, and can pull its centre too, which comes out at −3.77 eV, so neither is given as a value.", "Part of Ge 4p lies far down, among the s bands, which pull its lower mark down to −12.5 eV, and can pull its centre too, which comes out at −4.53 eV, so neither is given as a value.", "The highest energy at which Rb 4p holds most of the states is −10.75 eV, and the next band begins 2.45 eV above that."]}, "run_times": {"this_property": ["Our DFT code, r²SCAN+rVV10 single point with density of states (12 atoms, 84 k-points, 588-point k-mesh for the density of states): 61 s on 16 vCPUs (Intel Xeon)."]}}